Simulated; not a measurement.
{"formula": "Eu2Zn2As3", "space_group": "C2/m", "property": "magnetic moments under pressure", "method": {"name": "r²SCAN, from cells of slightly less and more volume with the shape and atoms relaxed, at 0 K", "program": "dft", "known_error": "In our tests of r²SCAN on three strongly magnetic metals, the net moment's fall with pressure was within 12% of the measured one in two of them, but three times too small in YFe₂, and in 29 crystals whose d ln m/d ln V was 1 or more, another meta-GGA found no magnetic order in half, and typically differed by a factor of two in the rest."}, "notes": ["The remaining notes are on the crystal's structure and ground state.", "r²SCAN can make the volume of a compound of divalent Eu 5% too small.", "r²SCAN can choose the wrong magnetic order in a metal."], "caution": "The crystal's structure or ground state is in some doubt; see the notes after the results.", "structure": {"cell": {"a": 15.82, "b": 4.223, "c": 11.816, "beta": 126.1}, "sites": [["Eu", "4i", 0.1037, 0, 0.4488], ["Eu", "4i", 0.233, 0, 0.836], ["Zn", "4i", 0.0901, 0, 0.1547], ["Zn", "4i", 0.4571, 0, 0.1845], ["As", "4i", 0.1122, 0, 0.961], ["As", "4i", 0.3458, 0, 0.6979], ["As", "4i", 0.4198, 0, 0.3704]], "relaxed_in": "r²SCAN", "starting_structure": "a measured one from the Crystallography Open Database"}, "values": {"log_moment_slope_with_log_volume": 0.01, "hydrostatic_bulk_modulus_GPa": 58.1}, "ground_state": {"method": "r²SCAN", "program": "dft", "energy_above_hull_meV_per_atom": 4, "magnetic_order": "ferromagnetic", "kind_of_order_is_decided_in_this_method": false}, "notes_on_the_results": {"notes": ["With 2% less and more volume (steps of 0.02 in ln V), and the shape and atoms relaxed, in the same magnetic order, the pressure changes by +1.21 and −1.11 GPa, which is a bulk modulus of 58.1 GPa. Each 1% of volume changes a by 0.35%, b by 0.26% and c by 0.33%, and the angles too.", "The integral of the spin density's size, which is 2.04 μB per atom, changes by −0.02% when squeezed and by +0.02% when stretched, so d ln m/d ln V is 0.01. The net moment changes by −0.003 and +0.003 μB per formula unit.", "The remaining notes are on the crystal's structure and ground state.", "The magnetic order is undecided, since the lowest states are too close to rank with confidence.", "r²SCAN puts europium's filled 4f states too high, which often closes a gap, and then makes its magnetic order unreliable. In that functional the crystal's electrons nearly fill whole bands, so the real one may well be a semiconductor."]}, "run_times": {"this_property": ["r²SCAN relaxation in a fixed cell, 7 runs (14 atoms, 300 k-points, spin-polarised): from 79 s (3 steps) to 2.1 min (5 steps) on 16 vCPUs (AMD EPYC), summing to 12 min."]}}